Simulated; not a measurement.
{"formula": "C15H17BrN2O4", "space_group": "P2_1", "property": "relaxed structure and formation energy", "method": {"name": "r²SCAN+rVV10", "program": "dft", "known_error": "On molecular and organic crystals with hydrogen in our tests, none with a Hubbard U, it put 14 formation energies 0.1 eV per atom below their measured enthalpies, and made volumes 5% too small, on average. Its competing phases and elements may have used any of our builds. Put on one zero, their energies agreed within 0.13 meV per atom in nine of ten, but about one magnetic run in fifty ended in another state."}, "notes": ["The hull is built from a list of measured and predicted phases of these elements, in the same method. Most of those were relaxed by a learned potential and then loosely by DFT, which in a few left the potential's cell as it was.", "The formation energy leaves out zero-point energy, which matters with so much hydrogen, and in our tests those of compounds rich in N–H bonds lay 0.06 to 0.19 eV per atom below their measured enthalpies.", "The cohesive energy is relative to free atoms, and not to free molecules.", "An organic compound can lie far above the hull and still keep, since its bonds change only over high barriers.", "The groups are judged by their atoms' distances, and leave out bonds to metals.", "A label such as C1 counts that element's sites, in the structure's order.", "The formation energy is relative to graphite, H₂ molecules, O₂ molecules, N₂ molecules and solid Br₂.", "Our list of phases has no other structure of this formula, so none was compared.", "In a crystal of molecules, the gap in r²SCAN+rVV10 was typically 35 to 45% narrower than by G₀W₀ in our tests."], "structure": {"cell": {"a": 6.506, "b": 8.996, "c": 13.452, "beta": 106.17}, "sites": [["C", "2a", 0.0137, 0, 0.0294], ["C", "2a", 0.0721, 0.589, 0.8102], ["C", "2a", 0.0507, 0.9026, 0.4822], ["C", "2a", 0.0625, 0.0925, 0.1158], ["C", "2a", 0.1423, 0.9984, 0.9623], ["C", "2a", 0.1973, 0.0253, 0.5361], ["C", "2a", 0.2238, 0.7652, 0.7199], ["C", "2a", 0.2405, 0.186, 0.1337], ["C", "2a", 0.2244, 0.7528, 0.235], ["C", "2a", 0.3202, 0.0912, 0.9808], ["C", "2a", 0.2984, 0.6059, 0.2862], ["C", "2a", 0.3505, 0.9762, 0.6393], ["C", "2a", 0.3682, 0.1855, 0.0663], ["C", "2a", 0.3951, 0.223, 0.7296], ["C", "2a", 0.425, 0.8272, 0.221], ["H", "2a", 0.0062, 0.0282, 0.2605], ["H", "2a", 0.0515, 0.4408, 0.5919], ["H", "2a", 0.0541, 0.37, 0.4705], ["H", "2a", 0.1249, 0.4275, 0.9853], ["H", "2a", 0.1024, 0.9253, 0.8957], ["H", "2a", 0.1077, 0.1229, 0.5474], ["H", "2a", 0.1136, 0.9761, 0.7192], ["H", "2a", 0.1421, 0.8057, 0.47], ["H", "2a", 0.0984, 0.7336, 0.1634], ["H", "2a", 0.151, 0.8141, 0.2861], ["H", "2a", 0.2279, 0.5376, 0.8446], ["H", "2a", 0.278, 0.2586, 0.2008], ["H", "2a", 0.4202, 0.0903, 0.9283], ["H", "2a", 0.4612, 0.8922, 0.626], ["H", "2a", 0.4205, 0.8434, 0.1398], ["H", "2a", 0.4602, 0.9357, 0.2585], ["H", "2a", 0.5058, 0.2589, 0.0803], ["O", "2a", 0.0994, 0.7405, 0.7832], ["O", "2a", 0.2064, 0.2365, 0.7232], ["O", "2a", 0.1917, 0.5056, 0.3063], ["O", "2a", 0.3137, 0.6687, 0.6843], ["N", "2a", 0.236, 0.9146, 0.7069], ["N", "2a", 0.4803, 0.1007, 0.6916], ["Br", "2a", 0.3744, 0.0963, 0.447]], "relaxed_in": "r²SCAN+rVV10", "before_relaxation": {"source": "a measured one from the Crystallography Open Database", "space_group": "P2_1", "cell": {"a": 6.581, "b": 9.085, "c": 13.777, "beta": 103.25}, "sites": [["C", "2a", 0.0175, 0, 0.0355], ["C", "2a", 0.0624, 0.5915, 0.8058], ["C", "2a", 0.0632, 0.9066, 0.4869], ["C", "2a", 0.0681, 0.0912, 0.1177], ["C", "2a", 0.1425, 0.9949, 0.9672], ["C", "2a", 0.2006, 0.0294, 0.5401], ["C", "2a", 0.2187, 0.7701, 0.7208], ["C", "2a", 0.244, 0.1779, 0.1297], ["C", "2a", 0.2486, 0.7461, 0.2329], ["C", "2a", 0.3159, 0.0841, 0.9793], ["C", "2a", 0.3177, 0.6041, 0.2858], ["C", "2a", 0.3416, 0.9795, 0.6391], ["C", "2a", 0.3685, 0.1744, 0.0614], ["C", "2a", 0.379, 0.2259, 0.7264], ["C", "2a", 0.4447, 0.826, 0.2253], ["H", "2a", 0.0092, 0.0366, 0.2545], ["H", "2a", 0.0186, 0.4427, 0.5772], ["H", "2a", 0.0314, 0.3736, 0.4719], ["H", "2a", 0.1039, 0.4402, 0.9742], ["H", "2a", 0.1086, 0.9298, 0.9118], ["H", "2a", 0.1099, 0.1119, 0.5533], ["H", "2a", 0.1278, 0.9768, 0.7155], ["H", "2a", 0.1507, 0.8241, 0.4755], ["H", "2a", 0.1603, 0.7268, 0.1657], ["H", "2a", 0.1674, 0.8053, 0.271], ["H", "2a", 0.1994, 0.5447, 0.8331], ["H", "2a", 0.2803, 0.2412, 0.1859], ["H", "2a", 0.3988, 0.0833, 0.9312], ["H", "2a", 0.4391, 0.9023, 0.625], ["H", "2a", 0.4467, 0.8442, 0.1547], ["H", "2a", 0.4552, 0.9215, 0.2608], ["H", "2a", 0.4899, 0.2342, 0.071], ["O", "2a", 0.0896, 0.7426, 0.7815], ["O", "2a", 0.1941, 0.2421, 0.7182], ["O", "2a", 0.2132, 0.5041, 0.3054], ["O", "2a", 0.3185, 0.678, 0.6893], ["N", "2a", 0.2201, 0.9174, 0.7039], ["N", "2a", 0.4659, 0.1023, 0.6911], ["Br", "2a", 0.3809, 0.1018, 0.455]]}}, "values": {"formation_energy_eV_per_atom": -0.28, "energy_above_hull_meV_per_atom": 196, "cohesive_energy_eV_per_atom": 4.84, "band_gap_eV": 4.6, "gap_is_direct": false, "least_direct_gap_eV": 4.65, "density_g_per_cm3": 1.62, "volume_Å3_per_atom": 9.69, "magnetic_order": "none", "covalent_groups_of_non_metals_per_formula_unit": {"C15H17BrN2O4": 1}, "dimensions_of_bonding": 0, "is_polar": true, "nearest_neighbours_Å": {"H–N": 1.02, "C–H": 1.08, "C–O": 1.21, "C–N": 1.36, "C–C": 1.39, "C–Br": 1.98}, "neighbours": {"C1, C5, C8, C10 and C13": "1 H at 1.08 to 1.09 Å and 2 C at 1.39 to 1.40 Å (C–C–C 120 to 121°)", "C2": "2 H at 1.09 Å (108° apart), 1 O at 1.43 Å and 1 C at 1.50 Å (O–C–C 107°)", "C3": "3 H at 1.09 Å and 1 C at 1.51 Å", "C4": "3 C (1 at 1.39, 1 at 1.40 and 1 at 1.50 Å)", "C6": "1 H at 1.09 Å, 2 C at 1.51 and 1.53 Å (C–C–C 113°) and 1 Br at 1.98 Å", "C7": "2 O at 1.22 and 1.35 Å and 1 N at 1.36 Å", "C9 and C15": "2 H at 1.09 Å (106 to 107° apart) and 2 C at 1.50 to 1.52 Å (C–C–C 105°)", "C11 and C14": "1 O at 1.21 Å, 1 N at 1.39 Å and 1 C at 1.50 to 1.51 Å", "C12": "1 H at 1.09 Å, 2 N at 1.44 and 1.46 Å and 1 C at 1.53 Å", "H1, H2, H3, H4, H5, H6, H8, H9, H10, H11, H12, H13, H14, H15, H16 and H17": "1 C at 1.08 to 1.09 Å", "H7": "1 N at 1.02 Å, facing 1 O at 1.94 Å (N–H···O 149°)", "O1": "2 C at 1.35 and 1.43 Å (117° apart)", "O2, O3 and O4": "1 C at 1.21 to 1.22 Å", "N1": "1 H at 1.02 Å and 2 C at 1.36 and 1.44 Å (C–N–C 121°)", "N2": "3 C (2 at 1.39 and 1 at 1.46 Å)", "Br": "1 C at 1.98 Å"}, "lowest_mixture_of_other_formulas": [{"formula": "C", "share_of_atoms": 0.372}, {"formula": "H2O", "space_group": "R-3", "share_of_atoms": 0.231, "formation_energy_eV_per_atom": -1.067, "structure_is_from": "the Materials Project"}, {"formula": "NH3·H2O", "space_group": "Pbca", "share_of_atoms": 0.179, "formation_energy_eV_per_atom": -0.675}, {"formula": "NH4Br", "space_group": "P-43m", "share_of_atoms": 0.154, "formation_energy_eV_per_atom": -0.6, "structure_is_from": "the Materials Project"}, {"formula": "CH4", "space_group": "I-43m", "share_of_atoms": 0.064, "formation_energy_eV_per_atom": -0.258, "structure_is_from": "the Materials Project"}], "energy_above_that_mixture_meV_per_atom": 196}, "measured": ["Measured at 193 K: a = 6.581 Å, b = 9.085 Å, c = 13.777 Å and β = 103.25° (Journal of the American Chemical Society, 2012; COD 4118158). The relaxed volume is 5.7% smaller. In the measured cell, the relaxed fractional coordinates put every atom but H within 0.18 Å of its measured place, and every H within 0.41 Å. A measured place of H is often rough, above all where it was found with X-rays, which hardly see H and put it too near the atom that it is bonded to."], "notes_on_the_results": {"notes": ["DFT reaches this structure both by itself and after a learned potential has taken the relaxation's first steps. No distortion of lower symmetry was looked for, except any that an order of spins or orbitals brings, so the crystal may be unstable against one.", "Its volume ends 6% smaller than in the measured structure from which it began. The calculation leaves out thermal and zero-point expansion.", "The strongest bonds, judged by their lengths, form separate C₁₅H₁₇O₄N₂Br groups, and the shortest contact between those is H–O at 1.94 Å. Between atoms other than H it is O–N at 2.86 Å.", "No moments survive from a start with parallel spins.", "The band gap is indirect, from the zone-boundary point k = (0, 0, 0.5) to the zone-boundary point k = (0.5, 0, −0.5). The least direct gap lies at the zone-boundary point k = (0.5, 0, −0.5). Here k is in the reciprocal axes of the conventional cell."]}, "run_times": {"relaxation_and_ground_state": ["The learned potential PET-MAD, first guess at the structure, which DFT may not use (78 atoms): 67 s on 4 vCPUs (AMD EPYC).", "r²SCAN+rVV10 single point, 2 runs (78 atoms, 16 k-points, spin-polarised): 30 to 51 s each on 16 vCPUs (Intel Xeon).", "r²SCAN+rVV10 relaxation, 3 runs (78 atoms): from 25 s (60 k-points, 2 steps) to 1.8 min (16 k-points, 15 steps) on 16 vCPUs, summing to 3.2 min.", "r²SCAN+rVV10 single point with band energies, 3 runs (78 atoms, 16 k-points): from 16 s (bands at 10 k-points) to 93 s (bands at 63 k-points) on 16 vCPUs (Intel Xeon), summing to 2.9 min.", "Together these used 2.0 vCPU-hours."]}}